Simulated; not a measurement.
{"formula": "CaGa2O4", "space_group": "Fd-3m", "property": "phonon spectrum", "method": {"name": "harmonic phonons by finite displacements in r²SCAN", "program": "The DFT code for the forces and phonopy 4.13 for the interpolation, with our own scripts for the force constants and sums", "known_error": "In our tests of r²SCAN on insulators without moments, the highest optical frequency at Γ, without any longitudinal shift, was typically 1.3% from the measured one (91 crystals) and the entropy at 298 K 1.2% (62), with nine in ten within about 6 and 4%, but one soft polar mode was 30% too low."}, "notes": ["The force constants are from frozen waves at 3 distinct wavevectors, on a superlattice that is at least 12 Å across.", "The LO–TO splitting is from Born charges and ε∞ found by perturbation theory with r²SCAN.", "The sums over the modes are given whether or not the crystal survives to each temperature, and leave out anharmonicity and thermal expansion.", "An instability between the calculated wavevectors could be missed, as could a weak one to a uniform strain.", "The Debye temperature is that of a Debye spectrum with the same mean frequency, and can lie far from the usual one, which rests on the sound waves.", "The dispersion's lines are in the reciprocal axes of the conventional cell, and run from Γ up to the wave that doubles the primitive cell. A point with * is interpolated, which is least sure for the lowest branches, and can make a real mode imaginary. At ζ = 0 the longitudinal modes have their shift for that direction.", "The remaining notes are on the crystal's structure and ground state.", "The gap in r²SCAN is typically 20 to 30% too narrow, by our tests."], "values": {"has_imaginary_modes": false, "highest_frequency_cm-1": 719, "optical_frequencies_at_gamma_cm-1": [144, 144, 144, 182, 182, 182, 198, 198, 206, 206, 206, 222, 222, 222, 306, 306, 306, 316, 316, 318, 318, 318, 362, 377, 377, 377, 474, 474, 474, 499, 499, 568, 568, 568, 589, 589, 589, 694, 711], "frequencies_at_zone_boundary_cm-1": {"L": [68, 68, 129, 129, 142, 172, 172, 173, 204, 204, 205, 205, 228, 254, 256, 256, 261, 281, 284, 290, 290, 308, 308, 334, 361, 361, 394, 394, 433, 479, 479, 481, 481, 545, 568, 568, 585, 585, 620, 628, 702, 719], "X": [72, 72, 136, 136, 167, 167, 185, 185, 187, 187, 227, 227, 240, 240, 243, 243, 267, 267, 291, 291, 292, 292, 315, 315, 364, 364, 427, 427, 443, 443, 493, 493, 517, 517, 569, 569, 583, 583, 617, 617, 710, 710]}, "dispersion_cm-1": {"(ζ, 0, 0)": {"ζ = 0": [0, 0, 0, 144, 144, 144, 182, 182, 182, 198, 198, 206, 206, 206, 222, 222, 222, 306, 306, 316, 316, 318, 318, 318, 343, 362, 377, 377, 474, 474, 474, 498, 499, 499, 568, 568, 589, 589, 589, 670, 694, 711], "ζ = 1/2*": [68, 68, 117, 132, 132, 150, 177, 185, 198, 198, 201, 201, 206, 220, 235, 235, 262, 268, 301, 311, 311, 321, 321, 335, 364, 364, 373, 380, 464, 483, 483, 485, 500, 505, 568, 568, 587, 587, 601, 649, 699, 715], "ζ = 1": [72, 72, 136, 136, 167, 167, 185, 185, 187, 187, 227, 227, 240, 240, 243, 243, 267, 267, 291, 291, 292, 292, 315, 315, 364, 364, 427, 427, 443, 443, 493, 493, 517, 517, 569, 569, 583, 583, 617, 617, 710, 710]}, "(ζ, ζ, 0)": {"ζ = 0": [0, 0, 0, 144, 144, 144, 182, 182, 182, 198, 198, 206, 206, 206, 222, 222, 222, 306, 306, 316, 316, 318, 318, 318, 343, 362, 377, 377, 474, 474, 474, 498, 499, 499, 568, 568, 589, 589, 589, 670, 694, 711], "ζ = 1/2*": [47, 105, 119, 142, 146, 169, 169, 179, 184, 202, 206, 226, 229, 241, 245, 250, 275, 281, 284, 294, 298, 299, 306, 328, 353, 360, 396, 403, 458, 467, 477, 478, 491, 538, 568, 575, 577, 585, 609, 643, 700, 717], "ζ = 1": [72, 72, 136, 136, 167, 167, 185, 185, 187, 187, 227, 227, 240, 240, 243, 243, 267, 267, 291, 291, 292, 292, 315, 315, 364, 364, 427, 427, 443, 443, 493, 493, 517, 517, 569, 569, 583, 583, 617, 617, 710, 710]}, "(ζ, ζ, ζ)": {"ζ = 0": [0, 0, 0, 144, 144, 144, 182, 182, 182, 198, 198, 206, 206, 206, 222, 222, 222, 306, 306, 316, 316, 318, 318, 318, 343, 362, 377, 377, 474, 474, 474, 498, 499, 499, 568, 568, 589, 589, 589, 670, 694, 711], "ζ = 1/4*": [42, 42, 116, 143, 143, 143, 178, 178, 188, 188, 205, 213, 213, 228, 228, 241, 241, 293, 293, 307, 311, 311, 326, 348, 357, 357, 373, 373, 447, 475, 475, 493, 493, 528, 568, 568, 587, 587, 596, 657, 698, 716], "ζ = 1/2": [68, 68, 129, 129, 142, 172, 172, 173, 204, 204, 205, 205, 228, 254, 256, 256, 261, 281, 284, 290, 290, 308, 308, 334, 361, 361, 394, 394, 433, 479, 479, 481, 481, 545, 568, 568, 585, 585, 620, 628, 702, 719]}}, "density_of_states": {"bin_width_cm-1": 40, "percent_of_modes": [0, 3, 3, 7, 10, 10, 10, 13, 5, 4, 3, 7, 6, 2, 10, 4, 1, 5]}, "mean_frequency_cm-1": 348, "mean_frequency_by_element_cm-1": {"Ca": 268, "Ga": 219, "O": 432}, "debye_temperature_of_the_mean_frequency_K": 668, "widest_gap_cm-1": 24, "branch_groups": [{"branches": 34, "range_cm-1": [0, 545], "kinetic_energy_percent": {"O": 49, "Ga": 35, "Ca": 16}}, {"branches": 6, "range_cm-1": [568, 670], "kinetic_energy_percent": {"O": 91}}, {"branches": 2, "range_cm-1": [694, 719], "kinetic_energy_percent": {"O": 94}}], "zero_point_energy_meV_per_atom": 64.7, "vibrational_free_energy_meV_per_atom": {"50 K": 65, "100 K": 63, "200 K": 55, "298 K": 39, "600 K": -45, "1000 K": -213}, "vibrational_entropy_J_per_K_mol_atoms": {"50 K": 0.9, "100 K": 4.0, "200 K": 11.9, "298 K": 18.8, "600 K": 34.0, "1000 K": 46.2}, "isochoric_heat_capacity_J_per_K_mol_atoms": {"50 K": 2.1, "100 K": 7.4, "200 K": 15.4, "298 K": 19.4, "600 K": 23.3, "1000 K": 24.3}, "isochoric_specific_heat_at_298_K_J_per_g_K": 0.557, "mean_on_site_force_constant_N_per_m": {"Ca": 211, "Ga": 241, "O": 201}, "rms_displacement_along_one_axis_at_298_K_Å": {"Ca": 0.081, "Ga": 0.074, "O": 0.086}, "rms_displacement_along_one_axis_at_0_K_Å": {"Ca": 0.045, "Ga": 0.038, "O": 0.056}}, "structure": {"origin_choice": 2, "cell": {"a": 8.689}, "sites": [["Ca", "8a", 0.125, 0.125, 0.125], ["Ga", "16d", 0.5, 0.5, 0.5], ["O", "32e", 0.2685, 0.2685, 0.2685]], "relaxed_in": "r²SCAN", "starting_structure": "a calculated one from the Open Quantum Materials Database"}, "ground_state": {"method": "r²SCAN", "program": "dft", "energy_above_hull_meV_per_atom": 93, "magnetic_order": "none"}, "notes_on_the_results": {"notes": ["The optical frequencies at Γ are without the shift of the longitudinal modes, which takes none above the highest.", "The zone's boundary is listed only where a wave doubles the cell. The softest mode there has 61% of its kinetic energy on Ga, 27% on O and 12% on Ca, and moves the atoms mostly across the wavevector.", "The remaining notes are on the crystal's structure and ground state.", "The crystal lies 93 meV per atom above another structure of this formula, a measured one (COD 2002270) in space group Pna2_1."]}, "run_times": {"this_property": ["r²SCAN single point, 5 runs (14 atoms, 128 k-points): 11 to 40 s each on 4 vCPUs (Intel Xeon), summing to 2.8 min.", "r²SCAN single point, 10 runs (28 atoms, 64 k-points): 7 to 28 s each on 16 vCPUs, summing to 3.2 min.", "r²SCAN DFPT permittivity and Born charges with their ground state (14 atoms, 4×4×4 k-mesh, further k-points of its own for the field's response): 25 s on 4 vCPUs (Intel Xeon).", "phonopy, phonon spectrum and thermal properties from given force constants (14 atoms): 3 s on 4 vCPUs (AMD EPYC).", "phonopy, phonon density of states from given force constants (14 atoms): 2 s on 4 vCPUs (AMD EPYC).", "phonopy, phonon dispersion from given force constants (14 atoms): 1 s on 4 vCPUs (AMD EPYC).", "Together these used 64 vCPU-minutes."]}}